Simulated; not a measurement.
{"formula": "Sr2FeTcO6", "space_group": "I4/m", "property": "magnetic ground state among collinear orders", "method": {"name": "r²SCAN+U (U = 2.5 eV on Fe)", "program": "dft", "known_error": "On oxides and halides with a U in our tests, it told rightly whether a magnet has a net moment or is an antiferromagnet in 158 of 184, missed measured ordered moments by 0.3 μB on average, and gave an order to 10 of 11 that really have none. Its competing phases and elements may have used any of our builds. Put on one zero, their energies agreed within 0.13 meV per atom in nine of ten, but about one magnetic run in fifty ended in another state."}, "notes": ["The moments are spins alone, and a site's is that within a sphere whose radius is about 0.4 of its atom's shortest bond. That holds only a third to three quarters of a 4d or 5d ion's spin.", "A label such as O1 counts that element's sites, in the structure's order."], "caution": "Some of these results are doubtful; see the notes after them.", "structure": {"cell": {"a": 5.535, "c": 7.921}, "sites": [["Sr", "4d", 0, 0.5, 0.25], ["Fe", "2a", 0, 0, 0], ["Tc", "2b", 0, 0, 0.5], ["O", "4e", 0, 0, 0.2539], ["O", "8h", 0.2233, 0.2845, 0]], "relaxed_in": "r²SCAN+U (U = 2.5 eV on Fe)", "starting_structure": "a guess, made by putting other elements into another crystal's structure, and relaxing or resizing it with learned potentials"}, "values": {"magnetic_order": "ferrimagnetic", "kind_of_order_is_decided_in_this_method": true, "net_moment_μB_per_formula_unit": 3.0, "magnetisation_T": 0.29, "site_moments_μB": {"Fe": 3.93, "Tc": -1.0, "O1": 0.05, "O2": 0.05}, "spin_polarisation_at_fermi_level_percent": -100, "whole_band_gap_of_the_insulating_spin_eV": 2.27, "list_of_orders": [{"order": "the ground state's order (spins opposed in all of the Fe–Tc pairs at 3.92 Å and all at 3.97 Å)", "energy_meV_per_magnetic_atom": -145}, {"order": "spins opposed in half of the Fe–Tc pairs at 3.92 Å and half at 3.97 Å", "energy_meV_per_magnetic_atom": -79}, {"order": "spins opposed in all of the Fe–Tc pairs at 3.92 Å and none at 3.97 Å", "energy_meV_per_magnetic_atom": -68}, {"order": "spins opposed in half of the Fe–Tc pairs at 3.92 Å and all at 3.97 Å", "energy_meV_per_magnetic_atom": -65}, {"order": "parallel spins", "energy_meV_per_magnetic_atom": 0}]}, "ground_state": {"method": "r²SCAN+U", "program": "dft", "energy_above_hull_meV_per_atom": 0}, "notes_on_the_results": {"notes": ["By their coarse meshes of k-points, the list's energies can be several meV off.", "The polarisation is averaged over about 0.1 eV, and is negative since it favours the minority spin.", "Spins are opposed in all of the Fe–Tc pairs at 3.91 Å and in all at 3.96 Å. The pairs that O bridges at over 140° are Fe–O–Tc at 3.91 Å (166°) and 3.96 Å (180°), all opposed.", "This is the lowest state found from 12 collinear starts. The list's distances and energies, per Fe or Tc atom, are from rougher runs with fewer k-points, on the structure relaxed from parallel spins. With the two compared states relaxed and with the full k-points, this state lies 150 meV per Fe or Tc atom below parallel spins. The list leaves out further states, from −30 up.", "The Tc ions lie on a symmetry axis and, by a rough count from the net moment, may have their d level partly filled. Uniform strains that split it led to no clearly lower state, but no run started from a Jahn–Teller distortion that alternates from ion to ion. So r²SCAN+U could have missed a gap that needs such a distortion, or an order of the orbitals or charges.", "The electrons with a U may settle in several states, and this is the lowest that a search found in this cell.", "It is a half-metal, with its gap in the majority spin.", "The crystal comes out as a metal with its U, which suits insulators: a U favours moments, and an order of charges or orbitals that would open a gap can be missed."]}}